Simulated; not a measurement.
{"material": "monolayer Bi₂Se₃ on Tl(10-10)", "family": "contacts to monolayer semiconductors", "design": {"channel": "Bi2Se3", "contact": "Tl", "face": "(10-10)"}, "system": "monolayer Bi₂Se₃ on Tl(10-10)", "channel": "Bi₂Se₃", "contact": "Tl", "contact_structure": "hcp", "contact_face": "(10-10)", "method": "One unstrained sheet on a slab of the contact, relaxed in r²SCAN+rVV10 by our DFT code, with 0.1 eV of Gaussian smearing, from a structure that the learned potential PET-MAD had chosen and relaxed. The Fermi level and the electrostatic potential are from r²SCAN+rVV10 single points in our DFT code. The work of separation is from r²SCAN+rVV10 single points on the whole and its two parts, in our DFT code. The free sheet's HSE06 band edges, from our DFT code, with spin–orbit shifts from HSE06 runs with and without the coupling in our DFT code, are placed by the electrostatic potential at the sheet's innermost atoms. The values are the cells' weighted mean. The sheet can shift the work function even of this contact's underside, so that is taken from a single point on each bare slab, with the contact's atoms left in place, in r²SCAN+rVV10 in our DFT code. The change in the vacuum level is counted from that bare underside too, so it includes any change that the sheet makes by moving the contact's top atoms. The check against measurements used spin–orbit shifts from r²SCAN+rVV10 in VASP, and wasn't repeated with the shifts that are used here.", "check_against_measurements": {"summary": "Against published spectra of 18 monolayers on clean conductors (such as those of Bruix et al.), hole barriers were 0.20 eV off (root mean square, and 0.64 at worst), and the change from one channel to another 0.13 eV off, while three monolayer transistors' electron barriers (Xing et al. and Liu et al.) were 0.16 to 0.63 eV under the calculated ones. The change from one contact to another is much less sure: in those spectra it was 0.23 eV off, no better than predicting no change (0.20), and in devices, mostly of thicker flakes that were calculated as one sheet, it was 0.34 eV off against 0.42, a gain that rests on one laboratory's series, with only 5 of 14 large calculated changes measured at half their size or more. One more measured contact gave no result, as its relaxation didn't settle. A later comparison, with one spectrum each of MoSSe, WSSe, PtTe₂, phosphorene, arsenene and PbI₂ (such as that of Sakano et al.), was worse: their hole barriers were 0.38 eV off (0.73 for phosphorene), and a change of channel 0.41 eV, against 0.73 for predicting none. Beyond those, only the dichalcogenides of Mo and W, PtSe₂, InSe and GaSe were compared. The other properties, the metallic compounds and most of the other contacts weren't.", "properties": {"electron barrier": {"bar": "missed, with an error of 0.23 eV in a change of contact in spectra, against 0.20 for predicting no change, though it met the bar in devices and, over all the spectra, for a change of channel", "least_change_taken_as_resolved": "0.45 eV"}, "hole barrier": {"bar": "missed, with an error of 0.23 eV in a change of contact in spectra, against 0.20 for predicting no change, though it met the bar in devices and, over all the spectra, for a change of channel", "least_change_taken_as_resolved": "0.45 eV"}}, "failed": {"a barrier's change between two contacts, against spectra": "an error in a change of 0.23 eV, against a bar of 0.40 and 0.20 for predicting no change, though it beat that against devices"}}, "limits": "This is an ideal, clean and static contact to an undoped sheet, unlike a metal that is evaporated straight onto one. The free sheet's edges are moved rigidly, which leaves out the contact's screening of the gap and the mixing of their states. Barriers read from transistors can be far lower. Only pure Fe, Co and Ni have spin, and no charge density wave is looked for, though a contact's free top layer can relax into one. A thin slab's work function and the change in its vacuum level swing with its thickness, and the sheet can settle differently on each slab. Here the two slabs' changes are 0.06 eV apart (1.7% of the work function).", "caution": "Some of these results are doubtful; see the notes after them.", "definitions": "The electron barrier is the sheet's conduction edge less the Fermi level, and the hole barrier the Fermi level less its valence edge. The spacing is between the two facing planes of atoms. The work of separation parts the two without letting either relax.", "free_sheet": {"structure": "quintuple layer", "lattice_A": [4.129, 4.129], "ionisation_energy_eV": 6.283, "electron_affinity_eV": 5.511}, "values": {"electron_barrier_eV": -0.992, "hole_barrier_eV": 1.763, "work_function_of_slab_underside_eV": 3.642, "vacuum_level_change_on_adding_sheet_eV": 0.916, "rigid_work_of_separation_J_per_m2": 0.508, "spacing_between_outer_planes_A": 2.667}, "cells": [{"contact_thickness": "6 planes", "contact_strains": [0.0195, 0.0086], "area_A2": 118.14, "weight": 0.5, "values": {"electron_barrier_eV": -0.983, "hole_barrier_eV": 1.755, "work_function_of_slab_underside_eV": 3.621, "vacuum_level_change_on_adding_sheet_eV": 0.947, "rigid_work_of_separation_J_per_m2": 0.507, "spacing_between_outer_planes_A": 2.7}, "largest_force_eV_per_A": 0.015, "structure_from_learned_potential": {"cell_A": [[0.0, 7.152, 0.0], [-16.518, 0.0, 0.0], [0.0, 0.0, 30.186]], "symbols": ["Bi", "Bi", "Se", "Se", "Se", "Bi", "Bi", "Se", "Se", "Se", "Bi", "Bi", "Se", "Se", "Se", "Bi", "Bi", "Se", "Se", "Se", "Bi", "Bi", "Se", "Se", "Se", "Bi", "Bi", "Se", "Se", "Se", "Bi", "Bi", "Se", "Se", "Se", "Bi", "Bi", "Se", "Se", "Se", "Tl", "Tl", "Tl", "Tl", "Tl", "Tl", "Tl", "Tl", "Tl", "Tl", "Tl", "Tl", "Tl", "Tl", "Tl", "Tl", "Tl", "Tl", "Tl", "Tl", "Tl", "Tl", "Tl", "Tl", "Tl", "Tl", "Tl", "Tl", "Tl", "Tl", "Tl", "Tl", "Tl", "Tl", "Tl", "Tl"], "positions_A": [[-14.432, 1.552, 21.636], [-12.37, 2.745, 17.748], [-14.427, 3.932, 19.648], [-14.432, 1.548, 16.145], [-12.366, 2.746, 23.181], [-16.498, 5.122, 21.641], [-14.416, 6.329, 17.752], [-16.49, 7.504, 19.638], [-16.489, 5.137, 16.17], [-14.428, 6.318, 23.185], [-10.302, 1.551, 21.636], [-8.231, 2.75, 17.754], [-10.297, 3.937, 19.639], [-10.292, 1.561, 16.151], [-8.236, 2.744, 23.185], [-12.373, 5.129, 21.634], [-10.293, 6.31, 17.758], [-12.361, 7.521, 19.645], [-12.355, 5.135, 16.133], [-10.301, 6.322, 23.181], [-6.176, 1.55, 21.637], [-4.093, 2.745, 17.748], [-6.165, 3.935, 19.64], [-6.169, 1.56, 16.152], [-4.104, 2.745, 23.182], [-8.239, 5.128, 21.634], [-6.169, 6.31, 17.761], [-8.233, 7.505, 19.649], [-8.228, 5.121, 16.16], [-6.17, 6.321, 23.182], [-2.047, 1.552, 21.636], [0.028, 2.727, 17.766], [-2.038, 3.933, 19.648], [-2.027, 1.547, 16.141], [0.024, 2.744, 23.186], [-4.105, 5.129, 21.635], [-2.046, 6.329, 17.75], [-4.102, 7.52, 19.646], [-4.107, 5.135, 16.135], [-2.042, 6.319, 23.186], [-10.959, 3.586, 13.477], [-5.512, 3.59, 13.484], [0.026, 3.532, 13.361], [-11.02, -0.032, 13.397], [-5.447, -0.034, 13.392], [0.021, 0.045, 13.54], [-8.235, 5.39, 12.874], [-2.673, 5.367, 12.884], [-13.795, 5.372, 12.89], [-8.233, 1.772, 12.918], [-2.784, 1.814, 12.874], [-13.688, 1.813, 12.872], [-11.012, 5.364, 10.395], [-5.506, 5.364, 10.395], [0.0, 5.364, 10.395], [-11.012, 1.788, 10.395], [-5.506, 1.788, 10.395], [0.0, 1.788, 10.395], [-8.259, 0.0, 9.96], [-2.753, 0.0, 9.96], [-13.765, 0.0, 9.96], [-8.259, 3.576, 9.96], [-2.753, 3.576, 9.96], [-13.765, 3.576, 9.96], [-11.012, 0.0, 7.492], [-5.506, 0.0, 7.492], [0.0, 0.0, 7.492], [-11.012, 3.576, 7.492], [-5.506, 3.576, 7.492], [0.0, 3.576, 7.492], [-8.259, 1.788, 7.0], [-2.753, 1.788, 7.0], [-13.765, 1.788, 7.0], [-8.259, 5.364, 7.0], [-2.753, 5.364, 7.0], [-13.765, 5.364, 7.0]]}, "structure_after_dft": {"cell_A": [[0.0, 7.152, 0.0], [-16.518, 0.0, 0.0], [0.0, 0.0, 30.186]], "symbols": ["Bi", "Bi", "Se", "Se", "Se", "Bi", "Bi", "Se", "Se", "Se", "Bi", "Bi", "Se", "Se", "Se", "Bi", "Bi", "Se", "Se", "Se", "Bi", "Bi", "Se", "Se", "Se", "Bi", "Bi", "Se", "Se", "Se", "Bi", "Bi", "Se", "Se", "Se", "Bi", "Bi", "Se", "Se", "Se", "Tl", "Tl", "Tl", "Tl", "Tl", "Tl", "Tl", "Tl", "Tl", "Tl", "Tl", "Tl", "Tl", "Tl", "Tl", "Tl", "Tl", "Tl", "Tl", "Tl", "Tl", "Tl", "Tl", "Tl", "Tl", "Tl", "Tl", "Tl", "Tl", "Tl", "Tl", "Tl", "Tl", "Tl", "Tl", "Tl"], "positions_A": [[-14.428, 1.555, 21.602], [-12.374, 2.748, 17.724], [-14.431, 3.937, 19.638], [-14.438, 1.549, 16.123], [-12.362, 2.744, 23.146], [-16.493, 5.13, 21.6], [-14.42, 6.33, 17.734], [-16.493, 7.511, 19.64], [-16.493, 5.138, 16.148], [-14.427, 6.319, 23.148], [-10.299, 1.556, 21.597], [-8.234, 2.76, 17.739], [-10.303, 3.94, 19.635], [-10.3, 1.565, 16.132], [-8.234, 2.746, 23.144], [-12.364, 5.132, 21.6], [-10.296, 6.315, 17.729], [-12.36, 7.517, 19.635], [-12.36, 5.134, 16.116], [-10.299, 6.322, 23.145], [-6.17, 1.556, 21.597], [-4.095, 2.748, 17.724], [-6.166, 3.939, 19.635], [-6.169, 1.564, 16.133], [-4.106, 2.744, 23.146], [-8.234, 5.133, 21.599], [-6.173, 6.315, 17.73], [-8.234, 7.514, 19.632], [-8.234, 5.127, 16.13], [-6.169, 6.322, 23.145], [-2.04, 1.555, 21.602], [0.024, 2.733, 17.74], [-2.038, 3.938, 19.638], [-2.031, 1.549, 16.122], [0.025, 2.743, 23.148], [-4.104, 5.132, 21.6], [-2.049, 6.33, 17.733], [-4.108, 7.517, 19.636], [-4.11, 5.134, 16.116], [-2.042, 6.319, 23.148], [-10.943, 3.596, 13.473], [-5.552, 3.599, 13.478], [0.015, 3.534, 13.324], [-11.048, -0.036, 13.371], [-5.444, -0.037, 13.367], [0.012, 0.083, 13.555], [-8.25, 5.412, 12.801], [-2.662, 5.394, 12.824], [-13.832, 5.396, 12.821], [-8.246, 1.767, 12.82], [-2.817, 1.852, 12.81], [-13.681, 1.848, 12.812], [-11.012, 5.364, 10.492], [-5.506, 5.364, 10.492], [0.0, 5.364, 10.492], [-11.012, 1.788, 10.492], [-5.506, 1.788, 10.492], [0.0, 1.788, 10.492], [-8.259, 0.0, 9.918], [-2.753, 0.0, 9.918], [-13.765, 0.0, 9.918], [-8.259, 3.576, 9.918], [-2.753, 3.576, 9.918], [-13.765, 3.576, 9.918], [-11.012, 0.0, 7.577], [-5.506, 0.0, 7.577], [0.0, 0.0, 7.577], [-11.012, 3.576, 7.577], [-5.506, 3.576, 7.577], [0.0, 3.576, 7.577], [-8.259, 1.788, 7.101], [-2.753, 1.788, 7.101], [-13.765, 1.788, 7.101], [-8.259, 5.364, 7.101], [-2.753, 5.364, 7.101], [-13.765, 5.364, 7.101]]}}, {"contact_thickness": "8 planes", "contact_strains": [0.0195, 0.0086], "area_A2": 118.14, "weight": 0.5, "values": {"electron_barrier_eV": -1.0, "hole_barrier_eV": 1.772, "work_function_of_slab_underside_eV": 3.664, "vacuum_level_change_on_adding_sheet_eV": 0.885, "rigid_work_of_separation_J_per_m2": 0.509, "spacing_between_outer_planes_A": 2.635}, "largest_force_eV_per_A": 0.014, "structure_from_learned_potential": {"cell_A": [[0.0, 7.152, 0.0], [-16.518, 0.0, 0.0], [0.0, 0.0, 33.154]], "symbols": ["Bi", "Bi", "Se", "Se", "Se", "Bi", "Bi", "Se", "Se", "Se", "Bi", "Bi", "Se", "Se", "Se", "Bi", "Bi", "Se", "Se", "Se", "Bi", "Bi", "Se", "Se", "Se", "Bi", "Bi", "Se", "Se", "Se", "Bi", "Bi", "Se", "Se", "Se", "Bi", "Bi", "Se", "Se", "Se", "Tl", "Tl", "Tl", "Tl", "Tl", "Tl", "Tl", "Tl", "Tl", "Tl", "Tl", "Tl", "Tl", "Tl", "Tl", "Tl", "Tl", "Tl", "Tl", "Tl", "Tl", "Tl", "Tl", "Tl", "Tl", "Tl", "Tl", "Tl", "Tl", "Tl", "Tl", "Tl", "Tl", "Tl", "Tl", "Tl", "Tl", "Tl", "Tl", "Tl", "Tl", "Tl", "Tl", "Tl", "Tl", "Tl", "Tl", "Tl"], "positions_A": [[-18.717, 5.173, 24.603], [-16.641, 6.347, 20.74], [-18.71, 7.556, 22.612], [-18.699, 5.173, 19.107], [-16.648, 6.365, 26.154], [-20.779, 8.751, 24.602], [-18.718, 9.951, 20.719], [-20.773, 11.14, 22.612], [-20.769, 8.756, 19.094], [-18.712, 9.941, 26.152], [-14.584, 5.172, 24.605], [-12.526, 6.366, 20.718], [-14.577, 7.557, 22.615], [-14.58, 5.173, 19.103], [-12.514, 6.365, 26.151], [-16.651, 8.744, 24.608], [-14.563, 9.949, 20.718], [-16.642, 11.126, 22.612], [-16.641, 8.755, 19.141], [-14.582, 9.939, 26.153], [-10.454, 5.171, 24.605], [-8.38, 6.375, 20.719], [-10.447, 7.555, 22.61], [-10.443, 5.18, 19.122], [-8.387, 6.367, 26.152], [-12.522, 8.748, 24.605], [-10.447, 9.928, 20.732], [-12.515, 11.139, 22.617], [-12.51, 8.751, 19.093], [-10.452, 9.943, 26.152], [-6.329, 5.173, 24.603], [-4.242, 6.362, 20.715], [-6.32, 7.56, 22.608], [-6.322, 5.181, 19.109], [-4.261, 6.368, 26.148], [-8.391, 8.75, 24.601], [-6.323, 9.931, 20.723], [-8.384, 11.129, 22.609], [-8.384, 8.748, 19.119], [-6.322, 9.946, 26.149], [-11.062, 3.549, 16.407], [-5.492, 3.549, 16.416], [-0.025, 3.63, 16.531], [-11.008, 0.023, 16.48], [-5.554, 0.004, 16.471], [-0.017, -0.031, 16.376], [-8.285, 5.346, 15.891], [-2.812, 5.391, 15.881], [-13.737, 5.404, 15.878], [-8.268, 1.812, 15.882], [-2.727, 1.795, 15.883], [-13.834, 1.816, 15.89], [-11.012, 5.364, 13.415], [-5.506, 5.364, 13.415], [0.0, 5.364, 13.415], [-11.012, 1.788, 13.415], [-5.506, 1.788, 13.415], [0.0, 1.788, 13.415], [-8.259, 0.0, 12.876], [-2.753, 0.0, 12.876], [-13.765, 0.0, 12.876], [-8.259, 3.576, 12.876], [-2.753, 3.576, 12.876], [-13.765, 3.576, 12.876], [-11.012, 0.0, 10.511], [-5.506, 0.0, 10.511], [0.0, 0.0, 10.511], [-11.012, 3.576, 10.511], [-5.506, 3.576, 10.511], [0.0, 3.576, 10.511], [-8.259, 1.788, 9.98], [-2.753, 1.788, 9.98], [-13.765, 1.788, 9.98], [-8.259, 5.364, 9.98], [-2.753, 5.364, 9.98], [-13.765, 5.364, 9.98], [-11.012, 1.788, 7.58], [-5.506, 1.788, 7.58], [0.0, 1.788, 7.58], [-11.012, 5.364, 7.58], [-5.506, 5.364, 7.58], [0.0, 5.364, 7.58], [-8.259, 3.576, 7.0], [-2.753, 3.576, 7.0], [-13.765, 3.576, 7.0], [-8.259, 0.0, 7.0], [-2.753, 0.0, 7.0], [-13.765, 0.0, 7.0]]}, "structure_after_dft": {"cell_A": [[0.0, 7.152, 0.0], [-16.518, 0.0, 0.0], [0.0, 0.0, 33.154]], "symbols": ["Bi", "Bi", "Se", "Se", "Se", "Bi", "Bi", "Se", "Se", "Se", "Bi", "Bi", "Se", "Se", "Se", "Bi", "Bi", "Se", "Se", "Se", "Bi", "Bi", "Se", "Se", "Se", "Bi", "Bi", "Se", "Se", "Se", "Bi", "Bi", "Se", "Se", "Se", "Bi", "Bi", "Se", "Se", "Se", "Tl", "Tl", "Tl", "Tl", "Tl", "Tl", "Tl", "Tl", "Tl", "Tl", "Tl", "Tl", "Tl", "Tl", "Tl", "Tl", "Tl", "Tl", "Tl", "Tl", "Tl", "Tl", "Tl", "Tl", "Tl", "Tl", "Tl", "Tl", "Tl", "Tl", "Tl", "Tl", "Tl", "Tl", "Tl", "Tl", "Tl", "Tl", "Tl", "Tl", "Tl", "Tl", "Tl", "Tl", "Tl", "Tl", "Tl", "Tl"], "positions_A": [[-18.708, 5.18, 24.572], [-16.647, 6.358, 20.71], [-18.707, 7.563, 22.599], [-18.709, 5.177, 19.088], [-16.646, 6.37, 26.115], [-20.779, 8.758, 24.572], [-18.721, 9.963, 20.717], [-20.784, 11.143, 22.607], [-20.769, 8.762, 19.098], [-18.71, 9.947, 26.113], [-14.584, 5.181, 24.571], [-12.531, 6.377, 20.702], [-14.586, 7.565, 22.6], [-14.583, 5.179, 19.086], [-12.516, 6.372, 26.115], [-16.645, 8.76, 24.57], [-14.569, 9.96, 20.712], [-16.644, 11.141, 22.618], [-16.649, 8.766, 19.139], [-14.581, 9.948, 26.114], [-10.455, 5.184, 24.571], [-8.385, 6.39, 20.725], [-10.46, 7.565, 22.615], [-10.443, 5.189, 19.128], [-8.387, 6.37, 26.112], [-12.512, 8.758, 24.572], [-10.446, 9.938, 20.708], [-12.51, 11.143, 22.604], [-12.521, 8.76, 19.092], [-10.451, 9.946, 26.115], [-6.318, 5.183, 24.571], [-4.244, 6.372, 20.701], [-6.313, 7.566, 22.613], [-6.333, 5.189, 19.118], [-4.257, 6.371, 26.116], [-8.387, 8.756, 24.57], [-6.331, 9.941, 20.704], [-8.387, 11.138, 22.599], [-8.388, 8.751, 19.093], [-6.323, 9.946, 26.116], [-11.048, 3.532, 16.433], [-5.48, 3.545, 16.446], [-0.014, 3.621, 16.528], [-10.992, 0.02, 16.506], [-5.55, 0.002, 16.485], [-0.001, -0.055, 16.422], [-8.275, 5.35, 15.725], [-2.797, 5.383, 15.704], [-13.723, 5.381, 15.707], [-8.257, 1.805, 15.703], [-2.719, 1.786, 15.719], [-13.821, 1.792, 15.715], [-11.012, 5.364, 13.513], [-5.506, 5.364, 13.513], [0.0, 5.364, 13.513], [-11.012, 1.788, 13.513], [-5.506, 1.788, 13.513], [0.0, 1.788, 13.513], [-8.259, 0.0, 12.77], [-2.753, 0.0, 12.77], [-13.765, 0.0, 12.77], [-8.259, 3.576, 12.77], [-2.753, 3.576, 12.77], [-13.765, 3.576, 12.77], [-11.012, 0.0, 10.667], [-5.506, 0.0, 10.667], [0.0, 0.0, 10.667], [-11.012, 3.576, 10.667], [-5.506, 3.576, 10.667], [0.0, 3.576, 10.667], [-8.259, 1.788, 9.916], [-2.753, 1.788, 9.916], [-13.765, 1.788, 9.916], [-8.259, 5.364, 9.916], [-2.753, 5.364, 9.916], [-13.765, 5.364, 9.916], [-11.012, 1.788, 7.777], [-5.506, 1.788, 7.777], [0.0, 1.788, 7.777], [-11.012, 5.364, 7.777], [-5.506, 5.364, 7.777], [0.0, 5.364, 7.777], [-8.259, 3.576, 6.983], [-2.753, 3.576, 6.983], [-13.765, 3.576, 6.983], [-8.259, 0.0, 6.983], [-2.753, 0.0, 6.983], [-13.765, 0.0, 6.983]]}}], "notes_on_the_results": {"notes": ["in the slab's own method the sheet's conduction edge lies at −0.48 eV from the Fermi level, so with 0.1 eV of smearing electrons enter that band and hold the Fermi level there; the electron barrier uses HSE06's edge with its spin–orbit shift, which lies at −0.51 eV from that one", "a negative electron barrier means that there is none, and its size is overstated, by up to 0.51 eV, since in the slab's own method, which has no spin–orbit coupling, that band begins to fill so much later"]}, "run_times": ["starting structure from the learned potential PET-MAD, 2 runs (76 to 88 atoms): 39 to 45 s each on 16 vCPUs (Intel Xeon).", "r²SCAN+rVV10 relaxation in our DFT code, 2 runs (76 to 88 atoms): 571 to 1,580 s each on 16 vCPUs (AMD EPYC).", "r²SCAN+rVV10 single point in our DFT code, 2 runs (76 to 88 atoms): 179 to 533 s each on 60 vCPUs (AMD EPYC, Intel Xeon).", "r²SCAN+rVV10 single points on the whole and its two parts in our DFT code, 2 runs (76 to 88 atoms): 512 to 564 s each on 16 vCPUs (AMD EPYC).", "single point in r²SCAN+rVV10, in our DFT code (36 atoms): 70 s on 8 vCPUs (Intel Xeon).", "single point in r²SCAN+rVV10, in our DFT code (48 atoms): 109 s on 16 vCPUs (Intel Xeon).", "HSE06 run on the free sheet of Bi₂Se₃ for its spin–orbit shifts, without the coupling, started from r²SCAN, in our DFT code (5 atoms): 58 s on 16 vCPUs (Intel Xeon).", "HSE06 run on the free sheet of Bi₂Se₃ for its spin–orbit shifts, with the coupling, started from r²SCAN, in our DFT code (5 atoms): 725 s on 16 vCPUs (Intel Xeon)."]}